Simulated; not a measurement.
{"formula": "Cs6Fe2O5", "space_group": "Cm", "property": "altermagnetism and spin splitting", "method": {"name": "r²SCAN+U+rVV10 (U = 2.5 eV on Fe)", "program": "dft", "known_error": "Its classing of a given order agreed with a second analysis for all 137 antiferromagnets in our tests, so it is as sure as the calculated order and structure."}, "notes": ["The remaining notes are on the crystal's structure and ground state.", "In our tests on oxides, the gap in r²SCAN with a U missed measured ones by 0.5 eV on average, and was about as often too wide as too narrow.", "r²SCAN+U+rVV10 can choose the wrong magnetic order, or give one to a crystal that really has none."], "caution": "The crystal's structure or ground state is in some doubt; see the notes after the results.", "values": {"is_altermagnet": false, "largest_spin_moment_within_a_sphere_μB": 3.21}, "structure": {"cell": {"a": 7.396, "b": 12.218, "c": 7.252, "beta": 95.34}, "sites": [["Cs", "2a", 0, 0, 0], ["Cs", "2a", 0.2986, 0, 0.6287], ["Cs", "4b", 0.1455, 0.2553, 0.3178], ["Cs", "4b", 0.1452, 0.2885, 0.8156], ["Fe", "2a", 0.445, 0, 0.143], ["Fe", "2a", 0.8347, 0, 0.5083], ["O", "2a", 0.6077, 0, 0.362], ["O", "4b", 0.3504, 0.1307, 0.0418], ["O", "4b", 0.4441, 0.3687, 0.5887]], "relaxed_in": "r²SCAN+U+rVV10 (U = 2.5 eV on Fe)", "starting_structure": "a calculated one from the Materials Project"}, "ground_state": {"method": "r²SCAN+U+rVV10", "program": "dft", "energy_above_hull_meV_per_atom": 0, "magnetic_order": "antiferromagnetic"}, "notes_on_the_results": {"notes": ["In the calculated order, spins are opposed in all of the Fe1–Fe2 pairs at 3.73 Å. An element's sites are numbered as they come in the structure. The real crystal's pattern can be another.", "It isn't an altermagnet, since a translation takes one spin's atoms to the other's, which makes the two spins' bands the same at every k-point. None of the orders that were searched is one.", "The remaining notes are on the crystal's structure and ground state.", "The lowest calculated mixture of competing phases rests on the fitted energy of Fe, with which that metal's compounds are usually off by 0.1 eV for each of its atoms, and seldom by over 0.3. Alloys and other metal-rich compounds of Fe are left out in r²SCAN+U+rVV10, and one of them might lower the mixture."]}}